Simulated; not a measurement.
{"formula": "In3GaTe4", "space_group": "I-42m", "property": "plasma frequency and Fermi velocity", "method": {"name": "r²SCAN+rVV10", "program": "The DFT code and BoltzTraP2 26.3.1", "known_error": "In our tests on 28 metals, its plasma frequencies missed the measured ones by 13% in the median and were mostly too high, most of all in the magnets Fe and FeSn, at 1.7 and 2.6 times the measured."}, "notes": ["BoltzTraP2 interpolated the bands from 1470 irreducible k-points. The sums over the Fermi surface are at 300 K, without spin–orbit coupling. The plasma frequency is Drude's, unscreened. All electrons are taken to have one mean free path λ, which isn't calculated. Correlations that make electrons heavier are left out."], "caution": "Some of these results are doubtful; see the notes after them.", "values": {"plasma_frequency_eV": 0.45, "rms_fermi_velocity_1e5_m_per_s": 2.86, "resistivity_times_mean_free_path_1e-16_ohm_m2": 742, "lowest_plasma_frequency_eV": 0.37, "highest_plasma_frequency_eV": 0.49, "resistivity_times_mean_free_path_along_best_axis_1e-16_ohm_m2": 634, "resistivity_times_mean_free_path_along_worst_axis_1e-16_ohm_m2": null}, "structure": {"cell": {"a": 8.437, "c": 6.965}, "sites": [["In", "2a", 0, 0, 0], ["In", "4c", 0, 0.5, 0], ["Ga", "2b", 0, 0, 0.5], ["Te", "8i", 0.1767, 0.1767, 0.2673]], "relaxed_in": "r²SCAN+rVV10", "starting_structure": "a calculated one from the Materials Project"}, "ground_state": {"method": "r²SCAN+rVV10", "program": "dft", "energy_above_hull_meV_per_atom": 76, "magnetic_order": "none"}, "notes_on_the_results": {"notes": ["The plasma frequency is 0.49 eV in the ab plane and 0.37 along c, with a root mean square of 0.45. On their own k-mesh, these sums have 0.029 states per eV and atom at the Fermi level.", "The resistivity times λ is 634 × 10⁻¹⁶ Ω m² in the ab plane and 1100 along c, with a harmonic mean of 742. A product of over 999 isn't given as a value, since it is only rough, and the k-mesh's noise can make it far too low.", "In this method it has few carriers, whose number rests on a slight overlap of the bands, so these figures are only rough.", "The remaining notes are on the crystal's structure and ground state.", "The ground state's bands, in r²SCAN+rVV10, touch or overlap only slightly, and that functional can close a real gap."]}, "run_times": {"this_property": ["r²SCAN+rVV10 single point with band energies (8 atoms, 192 k-points, bands at 40 k-points): 28 s on 4 vCPUs (AMD EPYC).", "r²SCAN+rVV10 single point with band energies, 8 runs (8 atoms, 192 k-points): from 13 s (bands at 94 k-points) to 85 s (bands at 1,470 k-points) on 16 vCPUs (AMD EPYC), summing to 5.2 min.", "BoltzTraP2, band interpolation and Boltzmann transport, 5 runs (8 atoms, 2 bands): from 4 s (40 irreducible k-points) to 20 s (1,470 irreducible k-points) on 4 vCPUs (AMD EPYC), summing to 39 s.", "Together these used 87 vCPU-minutes."]}}